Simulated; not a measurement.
{"formula": "IrAl", "space_group": "Pm-3m", "property": "relaxed structure and ground state", "method": {"name": "OFR2", "program": "VASP 6.6.1", "in_general": "The crystal is relaxed with density functional theory in VASP, a plane-wave PAW code, using OFR2, a meta-GGA functional that takes the density's Laplacian in place of the orbitals' kinetic energy, with spin. DFT starts from a learned potential's guess (PET-MAD or PET-OMat) where that lies near the starting structure, and from the starting structure too where the guess goes far. A few collinear magnetic orders are tried wherever a moment survives, and the relaxation keeps the starting symmetry unless such an order lowers it. All this is at 0 K, for perfectly ordered crystals, without zero-point energy, spin–orbit coupling, a Hubbard U or long-range dispersion forces. VASP gives the energies, forces and stresses, and our own optimiser moves the atoms and the cell, with the stress corrected for the finite cutoff. In our tests 14 of 17 magnets with up to four atoms gave a result, for 4 to 38 core-hours each, and most larger ones hadn't after three hours on 16 CPUs. Its stress missed its energy's slope by enough to move the volumes of elemental H, Mn and Fe by 4 to 5%, and its forces on Zr were noisy by up to 0.08 eV/Å. Two elements that it doesn't take here converged in it to energies that seem too low by over 0.1 eV per atom, and a compound could do the same.", "caveats": ["In our tests this functional took one or more elements, which it isn't run on, to energies that seem too low by over 0.1 eV per atom. A compound could do the same."]}, "structure": {"cell": {"a": 2.989}, "sites": [["Ir", "1a", 0, 0, 0], ["Al", "1b", 0.5, 0.5, 0.5]], "relaxed_in": "OFR2", "starting_structure": "a calculated one from the Open Quantum Materials Database", "before_relaxation": {"space_group": "Pm-3m", "cell": {"a": 2.998}, "sites": [["Ir", "1a", 0, 0, 0], ["Al", "1b", 0.5, 0.5, 0.5]]}}, "values": {"volume_Å3_per_atom": 13.35, "density_g_per_cm3": 13.64, "formation_energy_eV_per_atom": -0.933, "band_gap_eV": 0.0, "magnetic_order": "none"}, "notes_on_the_results": {"notes": ["Relaxed IrAl: space group Pm-3m, 2 atoms in the primitive cell, 13.35 Å³ per atom, 13.64 g/cm³", "Neighbours: Ir has 8 Al at 2.59 Å and 6 Ir at 2.99 Å. Al has 8 Ir at 2.59 Å and 6 Al at 2.99 Å.", "Formation energy: −0.933 eV per atom, from fcc Ir (space group Fm-3m) and fcc Al (space group Fm-3m).", "Magnetism: no moments. No lower state came from starting with parallel spins.", "Band gap (OFR2): none, so it is a metal. Its electrons could fill whole bands, but these overlap the next by at least 1.83 eV. The density of states at the Fermi level, averaged over about 0.1 eV, is 0.21 per eV per atom."]}, "run_times": {"this_calculation": ["The learned potential PET-MAD, first guess at the structure, which DFT may not use (2 atoms): 12 s on 4 vCPUs (AMD EPYC).", "VASP, OFR2 single point, 3 runs (2 atoms, light settings): from 21 s (256 k-points, spin-polarised) to 42 s (1,458 k-points, spin-polarised) on 4 vCPUs, summing to 90 s.", "The learned potential PET-OMat, finite-difference Hessian to precondition DFT's relaxation, 2 runs (2 atoms): 9 to 12 s each on 4 vCPUs (AMD EPYC).", "VASP, OFR2 relaxation, 2 runs (2 atoms, 3 steps): 90 s (13×13×13 k-mesh) and 2.0 min (4,394 k-points) on 4 vCPUs.", "VASP, OFR2 single point with band energies (2 atoms, 1,458 k-points, bands at 146 k-points): 65 s on 4 vCPUs (Intel Xeon).", "Together these used 26 vCPU-minutes."]}}